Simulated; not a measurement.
{"property": "migration barrier, by several methods", "host": "Si3N4", "host_structure": "β-phase", "defect": "interstitial Al", "charge": 1, "unpaired_electrons": 0, "definition": "The highest point of the lowest path that was found on which the guest can travel without end in at least one direction, counted from the defect's lowest form (a form is a relaxed local minimum), at a fixed charge and spin. As for diffusion in equilibrium, the path needn't pass through that form, though a guest that starts there has to get out of it first. The guest may take a host atom's site while that atom stays beside it (within 3.3 Å for the lowest form, unless the path has a lower one, and about 4.3 Å on the way, or 0.3 Å more in the larger cell). It leaves out the energy to form the defect, and any trapping at others. That path is r²SCAN's, for travel along [0 0 1]. A rough first look in r²SCAN tried the charges +3 and +1. This one was taken as the lowest of those over part of the gap. It needn't be the stable one at a given Fermi level.", "in_every_method": "The structures are r²SCAN's, in fixed supercells on the host's r²SCAN lattice, and the other methods' values are at those. A method shares the doubts of those that it builds on. There is no zero-point, thermal or spin–orbit term, and the two functionals have no added dispersion term. The values are for supercells with no spin polarisation, and a state with opposite moments on two parts of the defect can be lower. A charged cell has a uniform background, and no correction, which would nearly cancel in a barrier.", "check_against_measurements": "Only the two functionals were set against measurements of anything like this defect. The search can miss a lower form or path, which no later method would mend, and a measured barrier can include trapping or be along a harder direction.", "methods": [{"method": "r²SCAN", "program": "dft", "how": "Plane-wave PAW DFT, on the host's r²SCAN lattice, with the supercell fixed and all atoms free. Forms were relaxed from many starts and joined by climbing-image elastic bands, in r²SCAN at 420 eV, in 126 sites with one mean-value k-point. The search then went on from its low forms and hops in 280 sites with the Γ point. In all it took 80 relaxations and 71 bands in r²SCAN. r²SCAN's barrier is from single points on the deciding structures, at 520 eV with one mean-value k-point. Those runs were made earlier, and aren't among the times below.", "known_error": "It missed 10 loosely measured barriers of interstitials, most in nitrides, by 0.43 eV on average (at worst 1.15 too low).", "barrier_eV": 0.58}, {"method": "HSE06", "program": "dft", "how": "r²SCAN's value, plus the change from r²SCAN to HSE06 in self-consistent single points, in 126 sites at 520 eV with one mean-value k-point.", "known_error": "With its own structures it did about as well as r²SCAN on those.", "barrier_eV": 0.41}, {"method": "RPA+ on r²SCAN's orbitals", "program": "dft", "how": "r²SCAN's value, plus the change from r²SCAN to exact exchange with random-phase correlation and a local short-range correction, evaluated once on r²SCAN's orbitals. That is for the whole cell of 126 sites at 500 eV, without the cores' correlation, at the one k-point (½, ½, 0).", "known_error": "It wasn't checked on this sort of defect, and was no nearer than r²SCAN to other guests' measured barriers. Another k-point moved its change by up to 0.24 eV in a test with a small gap, and by 0.03 or less in four others.", "barrier_eV": 0.44, "each_run_with_its_scf": ["24.6 minutes on 32 vCPUs, with 24 GiB", "25.9 minutes on 32 vCPUs, with 24 GiB"]}, {"method": "RPA+ on HSE06's orbitals", "program": "dft", "how": "HSE06's value, plus the change from HSE06 to exact exchange with random-phase correlation and a local short-range correction, evaluated once on HSE06's orbitals. That is for the whole cell of 126 sites at 500 eV, without the cores' correlation, at the one k-point (½, ½, 0).", "known_error": "It wasn't checked on this sort of defect, and was no nearer than r²SCAN to other guests' measured barriers. Other k-points moved its change by up to 0.05 eV in five hops in Si and Ge.", "barrier_eV": 0.43, "each_run_with_its_scf": ["29.1 minutes on 32 vCPUs, with 32 GiB", "27.1 minutes on 32 vCPUs, with 32 GiB"]}, {"method": "CCSD(T) embedded in RPA+", "program": "dft", "how": "The value in RPA+ on HSE06's orbitals, plus the change when coupled cluster with singles, doubles and perturbative triples replaces it for 74 electrons on and around 1 Al, 8 Si and 9 N, in the same cell and at the same k-point. It keeps about 8 to 11 virtual natural orbitals for each occupied one, with an MP2 correction for more. The rest of the crystal stays in RPA+.", "known_error": "It wasn't checked on this sort of defect, and was no nearer than r²SCAN to other guests' measured barriers. A larger region or more virtual orbitals moved it by up to 0.03 eV in five simple closed-shell hops.", "barrier_eV": 0.45, "each_run_with_its_scf_and_rpa": ["107.4 minutes on 32 vCPUs, with 43 GiB", "91.0 minutes on 32 vCPUs, with 43 GiB"]}], "warnings_in_those_runs": {"correlation_precision": "With these settings, the correlated method runs partly below double precision."}, "structures": {"about": "r²SCAN's places in the smaller cell, in Å, of the atoms near the change, at the minimum and then at the saddle, where like atoms are paired by nearness. The saddle needn't lie beside the minimum, so the arrows needn't show a single hop, and an atom's periodic image may be nearer to the guest than the place that is shown. A star marks CCSD(T)'s region.", "unit_cell_ang": [[7.605, 0.0, 0.0], [-3.803, 6.587, 0.0], [0.0, 0.0, 2.906]], "supercell_ang": [[0.0, 0.0, 8.717], [0.0, 13.173, 0.0], [-11.408, -6.587, 0.0]], "atoms": ["Al* 0.00 0.00 0.00 → -3.20 0.77 -0.72", "Si* -2.54 0.40 0.00 → -0.71 -0.40 0.01", "N* 0.82 -1.54 0.00 → 0.63 -1.44 0.00", "N* -0.97 0.65 1.43 → -0.82 0.57 1.44", "N* -0.97 0.66 -1.43 → -0.76 0.58 -1.44", "N* -2.25 -1.38 0.00 → -2.15 -1.44 -0.01", "N* 1.81 0.91 0.00 → 2.00 0.98 0.00", "Si* 2.35 -0.85 0.00 → 2.21 -0.74 0.00", "N* -1.79 2.88 0.00 → -1.82 2.80 -0.01", "N* -5.67 0.96 0.00 → -5.65 0.97 -0.01", "N* -4.23 2.95 -1.45 → -4.26 2.99 -1.44", "N* -4.60 -1.23 -1.46 → -4.59 -1.25 -1.44", "Si* -3.02 -1.95 1.46 → -2.99 -1.92 1.46", "Si* -3.02 -1.95 -1.46 → -2.98 -1.97 -1.46", "Si* -3.44 3.48 0.00 → -3.43 3.52 0.01", "Si* -1.00 2.42 -1.48 → -0.94 2.34 -1.46", "Si* -5.44 -0.77 0.00 → -5.47 -0.79 0.01", "Si* -5.63 1.91 -1.45 → -5.69 1.95 -1.46", "Si -0.83 -0.36 2.89 → -0.78 -0.38 2.91", "Si -0.83 -0.36 -2.89 → -0.76 -0.38 -2.91", "Si -1.00 2.42 1.48 → -0.98 2.31 1.46", "Si 0.42 -3.18 0.00 → 0.39 -3.15 0.00", "N -4.60 -1.23 1.46 → -4.57 -1.19 1.44", "Si 1.97 1.94 1.47 → 1.98 1.93 1.46", "Si 1.97 1.94 -1.47 → 2.00 1.92 -1.45", "N -4.23 2.95 1.45 → -4.22 2.94 1.44", "N -1.84 2.81 -2.92 → -1.83 2.74 -2.89", "N -2.21 -1.40 -2.89 → -2.18 -1.39 -2.89", "N -5.59 0.96 -2.91 → -5.59 0.98 -2.89", "N 0.58 -1.38 -2.87 → 0.60 -1.42 -2.90", "N 0.58 -1.38 2.87 → 0.60 -1.42 2.90"]}, "run_times": ["r²SCAN single point, in the DFT code, 2 runs (127 atoms): 11 to 12 s each on 16 vCPUs (AMD EPYC).", "HSE06 single point, in the DFT code, 2 runs (127 atoms): 53 to 64 s each on 16 vCPUs (AMD EPYC).", "RPA+ single point on r²SCAN's orbitals, in the DFT code, 2 runs (127 atoms): 1,479 to 1,552 s each on 32 vCPUs (AMD EPYC).", "RPA+ single point on HSE06's orbitals, in the DFT code, 2 runs (127 atoms): 1,630 to 1,750 s each on 32 vCPUs (AMD EPYC).", "CCSD(T) within RPA+ single point on HSE06's orbitals, in the DFT code, 2 runs (127 atoms): 5,463 to 6,445 s each on 32 vCPUs (AMD EPYC)."]}